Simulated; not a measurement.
{"material": "perovskite BaTiO₃ with 4 Bi for Ba and 4 Sc for Ti in 8 formula units, with its cations in a quasi-random order, stress-free", "wanted": "its permittivity, soft modes and gap, as a capacitor's dielectric", "series": ["perovskite ATiO₃ with 4 Bi for A and 4 Sc for Ti in 8 formula units, with its cations in a quasi-random order, stress-free: A changes", "perovskite BaTiO₃ with 4 M for Ba and 4 Sc for Ti in 8 formula units, with its cations in a quasi-random order, stress-free: M changes", "perovskite BaTiO₃ with n times 1 Bi for Ba and 1 Sc for Ti, with its cations in a quasi-random order, stress-free: the share changes"], "method": "Plane-wave PAW DFT in VASP 6.6.1 (a patched build, r10 and r13), at 0 K and without spin, in a neutral periodic cell, Ba₄Bi₄Ti₄Sc₄O₂₄. It has a cutoff of 600 eV, mostly the GW potentials, a correction for Pulay stress, and 8 k-points, moved a quarter of a step off Γ. Its cations' order is the one in that cell whose pair correlations are nearest to a random alloy's. The learned potential PET-MAD searched for distortions from 34 shaken starts, and PBEsol relaxed its lowest 3 minima and went on from the lowest. As the cell repeats, its added Bi and Sc atoms form an endless network of sites under 4 Å apart. Each functional relaxed the atoms and the lattice itself, and went on downhill wherever a vibration at Γ was unstable, alone or with a strain, whose stiffness was taken from the learned potential. So only distortions with this cell's period were tried. Force constants are by central differences: along all 117 directions in PBEsol, and along the soft and polar ones (19 in r²SCAN+rVV10 and 19 in the LDA) in the others, with PBEsol's between the rest. Optical permittivities and Born charges are by perturbation theory, which VASP doesn't have for meta-GGAs. So each permittivity that is labelled r²SCAN+rVV10 has that functional's structure and forces, but PBEsol's optical part and Born charges on that structure. For fields of 1 MV/cm, the atoms are relaxed at fixed strain under the field's forces on their zero-field Born charges, with the symmetry that the field leaves. Gaps are on a finer mesh through Γ. A hybrid's is for the r²SCAN+rVV10 structure, as PBEsol's gap there plus the hybrid's change from it on a coarse mesh. The dielectric-dependent hybrid is PBE0 with its share of exact exchange set to 1 over PBEsol's mean optical permittivity there.", "definitions": "Permittivities are relative and at fixed strain, for one domain with classical ions at 0 K, and have no part from moving walls, hopping defects or carriers. a, b and c are the conventional axes of the ideal perovskite structure, as this cell deforms them. Where it shears them, values along a, b and c are along the three perpendicular directions that lie nearest to them. A mean is a third of the trace. A numerical range is for every force constant being 0.1 eV/Å² stiffer or softer, and a permittivity is given as over a value where a direction that carries a dipole is too flat to resolve. The permittivity between two fields is the change in electric displacement over the change in field, each applied to the relaxed cell. An axis's soft mode is the lowest transverse vibration that gives at least a tenth of the ions' permittivity along it, or else the one that gives most. Where several give about a tenth, a slight change in the forces can change which that is. A negative frequency is an imaginary one. A polar distortion is one that allows a polarisation which the ions on their ideal sites wouldn't, and may be only a dopant's off-centring. Shifts are from the nearest ideal sites, less the anions' mean shift. Their polarisation has no part from the electrons, and includes that of the atoms that move around a dopant or vacancy, which isn't ferroelectricity. Space groups hold within 0.012 Å, and coordinations are Hoppe's effective ones. A cell's framework is the bonds of the cations on Ti's sites, up to 1.3 times each one's mean length. The cell counts as its phase while it keeps most of the ideal framework's bonds, gains few others, and keeps roughly its shape, so it may be tilted, distorted, or rebuilt around a dopant.", "known_errors": ["Against measurements, where the first method is judged by marks that were set beforehand. In these checks alone, a cell with any polar distortion counts as having a 1/ε of 0, since none of the measured crystals is ferroelectric.", "1/ε of titanates and KTaO₃ at room temperature, in r²SCAN+rVV10, PBEsol and the LDA: 5 values are off by a mean 46%, 61% and 32%, or with signs −43%, −61% and −12% (mark 20%). That misses. Scored again afterwards, with each polar cell's own permittivity: 5 values are off by a mean 36%, 42% and 32%, or with signs −33%, −41% and −12%.", "1/ε of rutile, titanates and BaZrO₃ under 50 K, in r²SCAN+rVV10, PBEsol and the LDA: 6 values are off by a mean 32%, 49% and 31%, or with signs −27%, −49% and −2.7% (mark 20%). That misses.", "1/ε between undoped oxides or their axes, in r²SCAN+rVV10, PBEsol and the LDA: 20 changes are off by 23%, 24% and 26% of their mean size (mark 50%); the sign is right in 20, 20 and 20 of 20 (mark 80%). That passes. Scored again afterwards, with each polar cell's own permittivity: 20 changes are off by 24%, 26% and 26% of their mean size; the sign is right in 20, 19 and 20 of 20.", "1/ε with doping or alloying, in rutile, perovskites and MgO, where Al in rutile has only a sign, in r²SCAN+rVV10, PBEsol and the LDA: 7 changes are off by 132%, 122% and 136% of their mean size (mark 50%); the sign is right in 8, 5 and 7 of 10 (mark 80%). That misses. Scored again afterwards, with each polar cell's own permittivity: 7 changes are off by 62%, 72% and 63% of their mean size; the sign is right in 8, 6 and 7 of 10.", "Whether a crystal, alloy or strained film is ferroelectric when cold, in r²SCAN+rVV10, PBEsol and the LDA: it's right in 17, 15 and 17 of 19 (mark 80%). That passes.", "SrTiO₃'s permittivity between ±1 MV/cm at room temperature, from a fit that is probably extrapolated, and which of two directions in rutile a field lowers more, in r²SCAN+rVV10, PBEsol and the LDA: 1 value is off by 39%, 54% and 17%, or with signs 39%, 54% and 17% (mark 30%); the sign is right in 1, 1 and 1 of 1 (mark 100%). That misses.", "Undoped oxides' soft modes at room temperature, in r²SCAN+rVV10, PBEsol and the LDA: 11 values are off by a mean 17%, 27% and 15%, or with signs −14%, −27% and −9% (mark 15%). That misses.", "Undoped oxides' lattice constants at room temperature, in r²SCAN+rVV10, PBEsol and the LDA: 12 values are off by a mean 0.2%, 0.3% and 1.2%, or with signs −0.2%, −0.3% and −1.2% (mark 0.5%). That passes.", "Undoped oxides' optical permittivity, which for the first method is PBEsol's on its structure, in r²SCAN+rVV10, PBEsol and the LDA: 7 values are off by a mean 15%, 16% and 15%, or with signs 15%, 16% and 15% (mark 10%). That misses.", "Undoped oxides' gaps, mostly optical ones, in HSE06, the dielectric-dependent hybrid, r²SCAN+rVV10, PBEsol and the LDA: 18 values are off by a mean 8%, 6%, 29%, 42% and 40%, or with signs −2.6%, 3.0%, −29%, −42% and −40% (mark 10%); 11 changes are off by 38%, 20%, 38%, 48% and 43% of their mean size (mark 50%); the sign is right in 10, 11, 10, 9 and 10 of 11 (mark 80%). That passes.", "A ferroelectric cell's permittivity is that of one frozen domain. So a dopant or strain that makes it more polar can lower it here, and yet raise it at room temperature, by bringing the Curie point nearer. No such permittivity has a check against measurements.", "A finer k-mesh moved a soft mode's force constant by up to 0.1 eV/Å² in rutile, anatase and SrTiO₃, which is about 3% of a permittivity of 100, and 30% of one of 1,000. Equivalent axes can differ by as much. Four cases were repeated whole on finer meshes, which moved their gaps by under 1%.", "In the first 63 repeats in Quantum ESPRESSO, with other potentials, PBEsol's 1/ε differed by a median 3%. Soft crystals differed more: KTaO₃'s permittivity was about 330 here and 2,500 there, and BaO's 109 and 75.", "A doped cell is one arrangement, and not an average over them. So the arrangement, and the cell's shape, can decide the sign of a change, and of a trend with the share.", "The learned potential slightly favours polar forms. Of the first 135 cells that were searched again from another seed, two ended lower, by 1 and 4 meV per formula unit. "], "doubts": ["Some of these results are doubtful; see the notes after them."], "static_permittivity_along_a_b_c": {"r²SCAN+rVV10": [47.6, 47.6, 24.2], "PBEsol": [50.1, 50.1, 23.4], "LDA": [52.3, 52.3, 23.1]}, "mean_static_permittivity": {"r²SCAN+rVV10": 39.8, "PBEsol": 41.2, "LDA": 42.5}, "principal_static_permittivities": {"r²SCAN+rVV10": [19.5, 45.5, 54.3], "PBEsol": [20.9, 48.1, 54.6], "LDA": [20.9, 48.9, 57.8]}, "optical_permittivity_along_a_b_c": {"PBEsol on the r²SCAN+rVV10 structure": [5.76, 5.76, 5.36], "PBEsol": [5.78, 5.78, 5.37], "LDA": [5.87, 5.87, 5.48]}, "along b (the most polarisable axis in PBEsol)": {"static_permittivity's_numerical_range": {"r²SCAN+rVV10": [45.8, 49.7], "PBEsol": [48.2, 52.2], "LDA": [50.2, 54.7]}, "permittivity_between_fields_of_±1_MV_per_cm": {"r²SCAN+rVV10": 48.0, "PBEsol": 50.5, "LDA": 53.5}, "polarisation_gained_in_each_field_uC_per_cm2": {"r²SCAN+rVV10": [4.32, 3.99], "PBEsol": [4.62, 4.14], "LDA": [5.01, 4.27]}, "energy_stored_in_each_field_J_per_cm3": {"r²SCAN+rVV10": [2.2, 1.97], "PBEsol": [2.35, 2.04], "LDA": [2.6, 2.09]}}, "soft_mode_along_a_b_c_per_cm": {"r²SCAN+rVV10": [54, 54, 54], "PBEsol": [125, 125, 177], "LDA": [51, 51, 181]}, "its_share_of_the_ions'_permittivity": {"r²SCAN+rVV10": [0.11, 0.11, 0.13], "PBEsol": [0.18, 0.18, 0.08], "LDA": [0.12, 0.12, 0.07]}, "the_cell's_lowest_and_highest_optical_vibration_per_cm": {"PBEsol": [50, 795]}, "gap_eV": {"r²SCAN+rVV10": 3.47, "PBEsol": 3.09, "LDA": 3.04, "HSE06": 4.54, "dielectric-dependent hybrid": 4.65}, "dielectric-dependent_hybrid's_share_of_exact_exchange": 0.178, "space_group": {"r²SCAN+rVV10": "Cc, whose arrangement is itself polar", "PBEsol": "Cc, whose arrangement is itself polar", "LDA": "Cc, whose arrangement is itself polar"}, "a_b_c_A": {"r²SCAN+rVV10": [4.003, 4.003, 4.199], "PBEsol": [3.989, 3.989, 4.203], "LDA": [3.958, 3.958, 4.132]}, "angles_deg": {"r²SCAN+rVV10": [89.5, 89.5, 90.2], "PBEsol": [89.5, 89.5, 90.3], "LDA": [89.6, 89.6, 90.3]}, "volume_per_formula_unit_A3": {"r²SCAN+rVV10": 67.28, "PBEsol": 66.89, "LDA": 64.72}, "mean_polar_shift_of_Ti_along_a_b_c_A": {"r²SCAN+rVV10": [-0.06, -0.06, -0.299], "PBEsol": [-0.055, -0.055, -0.306], "LDA": [-0.048, -0.048, -0.28]}, "polarisation_of_the_ions'_shifts_by_formal_charges_uC_per_cm2": {"r²SCAN+rVV10": 52.0, "PBEsol": 53.0, "LDA": 50.9}, "mean_angle_at_the_anions_that_join_octahedra_deg": {"r²SCAN+rVV10": 163.4, "PBEsol": 162.7, "LDA": 163.3}, "what_explains_them_in_r²SCAN+rVV10": {"by_element": {"Ba": {"mean_bond_A": 2.857, "shortest_bond_A": 2.672, "coordination": 10.8, "largest_shift_A": 0.19, "mean_PBEsol_born_charge_along_a_b_c_e": [2.93, 2.93, 2.85]}, "Bi": {"mean_bond_A": 2.328, "shortest_bond_A": 2.219, "coordination": 4.8, "largest_shift_A": 0.76, "mean_PBEsol_born_charge_along_a_b_c_e": [4.67, 4.67, 3.42]}, "Ti": {"mean_bond_A": 1.911, "shortest_bond_A": 1.773, "coordination": 4.6, "largest_shift_A": 0.32, "mean_PBEsol_born_charge_along_a_b_c_e": [5.34, 5.34, 4.85]}, "Sc": {"mean_bond_A": 2.08, "shortest_bond_A": 2.016, "coordination": 5.7, "largest_shift_A": 0.23, "mean_PBEsol_born_charge_along_a_b_c_e": [4.34, 4.34, 4.32]}, "O": {"largest_shift_A": 0.35, "mean_PBEsol_born_charge_along_a_b_c_e": [-2.88, -2.88, -2.57]}}, "framework's_bonds": {"ideal": 48, "lost": 0, "new": 0}, "valence_edge": {"over_the_mean_potential_at_the_oxygen_cores_eV": 122.07, "elements'_shares": {"O": 0.8, "Bi": 0.19}}, "conduction_edge": {"over_the_mean_potential_at_the_oxygen_cores_eV": 125.54, "elements'_shares": {"Ti": 0.82, "O": 0.1, "Sc": 0.07}}}, "changes": {"from": "perovskite BaTiO₃, stress-free", "1000 over the mean static permittivity": {"r²SCAN+rVV10": 4.6, "PBEsol": 6.4, "LDA": 12.3, "methods_agree_on_the_sign": "yes"}, "the permittivity between fields of ±1 MV/cm along the most polarisable axis": {"r²SCAN+rVV10": -5.4, "PBEsol": -15.9, "LDA": -205.5, "methods_agree_on_the_sign": "yes"}, "the gap, in eV": {"r²SCAN+rVV10": 0.72, "PBEsol": 0.77, "LDA": 0.91, "HSE06": 0.67, "dielectric-dependent hybrid": 0.77, "methods_agree_on_the_sign": "yes"}}, "r²SCAN+rVV10_structure": {"cell_A": [[8.006, -0.017, 0.034], [-0.017, 8.006, 0.034], [0.034, 0.034, 8.399]], "fractional_positions": {"Ba": "0.0083 0.9989 0.9971; 0.9989 0.0083 0.4971; 0.0019 0.4980 0.9939; 0.4980 0.0019 0.4939", "Bi": "0.9564 0.5002 0.4383; 0.5002 0.9564 0.9383; 0.4915 0.4984 0.9266; 0.4984 0.4915 0.4266", "Ti": "0.2506 0.2470 0.2306; 0.2470 0.2506 0.7306; 0.2389 0.7434 0.7314; 0.7434 0.2389 0.2314", "Sc": "0.2538 0.7526 0.2436; 0.7526 0.2538 0.7436; 0.7449 0.7595 0.2406; 0.7595 0.7449 0.7406", "O": "0.2487 0.2572 0.0197; 0.0025 0.2776 0.2583; 0.2377 0.0148 0.2626; 0.2572 0.2487 0.5197; 0.0148 0.2377 0.7626; 0.2776 0.0025 0.7583; 0.2786 0.7633 0.0031; 0.0005 0.7141 0.2459; 0.2702 0.4891 0.2785; 0.2382 0.7556 0.5193; 0.0132 0.7632 0.7737; 0.2572 0.5031 0.7718; 0.7556 0.2382 0.0193; 0.5031 0.2572 0.2718; 0.7632 0.0132 0.2737; 0.7633 0.2786 0.5031; 0.4891 0.2702 0.7785; 0.7141 0.0005 0.7459; 0.7208 0.7792 0.0025; 0.5008 0.7366 0.2979; 0.7419 0.4916 0.2644; 0.7792 0.7208 0.5025; 0.4916 0.7419 0.7644; 0.7366 0.5008 0.7979"}}, "notes_on_the_results": {"doubts": ["In r²SCAN+rVV10, PBEsol and the LDA the cell is polar, so its permittivity may be a frozen ferroelectric's, and far from that at room temperature."]}, "run_times": ["a search with the learned potential PET-MAD, 3 runs (20 to 40 atoms): 81 to 233 s each on 16 vCPUs (AMD EPYC, Intel Xeon).", "PBEsol relaxation in VASP, 4 runs (40 atoms): 409 to 687 s each on 32 vCPUs (AMD EPYC, Intel Xeon).", "PBEsol forces on displaced atoms in VASP, 7 runs (40 atoms): 1,637 to 4,311 s each on 32 vCPUs (AMD EPYC, Intel Xeon).", "r²SCAN+rVV10 relaxation in VASP, 2 runs (40 atoms): 1,020 to 1,258 s each on 32 vCPUs (Intel Xeon).", "PBEsol permittivity and Born charges by perturbation theory in VASP, 2 runs (40 atoms): 3,040 to 4,152 s each on 32 vCPUs (AMD EPYC, Intel Xeon).", "r²SCAN+rVV10 forces on displaced atoms in VASP, 6 runs (40 atoms): 1,292 to 2,773 s each on 32 vCPUs (AMD EPYC, Intel Xeon).", "LDA relaxation in VASP (40 atoms): 680 s on 32 vCPUs (AMD EPYC).", "LDA forces on displaced atoms in VASP, 3 runs (40 atoms): 415 to 2,068 s each on 32 vCPUs (AMD EPYC, Intel Xeon).", "r²SCAN+rVV10 relaxation under constant forces in VASP, 2 runs (40 atoms): 2,208 to 4,184 s each on 32 vCPUs (AMD EPYC).", "r²SCAN+rVV10 levels on a fine mesh in VASP (40 atoms): 1,300 s on 32 vCPUs (AMD EPYC).", "PBEsol relaxation under constant forces in VASP, 2 runs (40 atoms): 378 to 547 s each on 32 vCPUs (AMD EPYC, Intel Xeon).", "PBEsol levels on a fine mesh in VASP, 2 runs (40 atoms): 804 to 816 s each on 32 vCPUs (AMD EPYC, Intel Xeon).", "LDA permittivity and Born charges by perturbation theory in VASP (40 atoms): 3,837 s on 32 vCPUs (Intel Xeon).", "LDA relaxation under constant forces in VASP, 2 runs (40 atoms): 508 to 590 s each on 32 vCPUs (Intel Xeon).", "LDA levels on a fine mesh in VASP (40 atoms): 779 s on 32 vCPUs (AMD EPYC).", "HSE06 single point in VASP, 3 runs (20 to 40 atoms): 410 to 1,619 s each on 32 vCPUs (AMD EPYC, Intel Xeon).", "dielectric-dependent hybrid single point in VASP (40 atoms): 1,160 s on 32 vCPUs (Intel Xeon).", "PBEsol relaxation in VASP, 9 runs (20 atoms): 127 to 335 s each on 16 vCPUs (AMD EPYC, Intel Xeon).", "PBEsol forces on displaced atoms in VASP, 6 runs (20 atoms): 767 to 1,398 s each on 16 vCPUs (AMD EPYC, Intel Xeon).", "r²SCAN+rVV10 relaxation in VASP, 4 runs (20 atoms): 628 to 1,327 s each on 16 vCPUs (AMD EPYC, Intel Xeon).", "PBEsol permittivity and Born charges by perturbation theory in VASP, 3 runs (20 atoms): 1,120 to 1,211 s each on 16 vCPUs (AMD EPYC, Intel Xeon).", "r²SCAN+rVV10 forces on displaced atoms in VASP, 4 runs (20 atoms): 716 to 1,034 s each on 16 vCPUs (AMD EPYC, Intel Xeon).", "LDA relaxation in VASP, 5 runs (20 atoms): 139 to 851 s each on 16 vCPUs (AMD EPYC, Intel Xeon).", "LDA forces on displaced atoms in VASP, 4 runs (20 atoms): 486 to 638 s each on 16 vCPUs (AMD EPYC).", "PBEsol levels on a fine mesh in VASP, 2 runs (20 atoms): 255 to 291 s each on 16 vCPUs (AMD EPYC)."]}